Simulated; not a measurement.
{"formula": "Y2Pt4CuSi3", "space_group": "P-4m2", "property": "orbital make-up of the electronic states", "method": {"name": "r²SCAN, with Löwdin's projections of the states", "program": "our DFT code", "known_error": "In our tests on 61 crystals, our DFT code and VASP agreed within 0.05 eV on a centre and 1 point on a share nine times in ten, but another choice of orbitals often changes a share by 10 to 60% of itself, and typically moves a centre by 0.1 eV, or by 0.3 for an early metal's d and 0.7 for a metal's p."}, "notes": ["Our DFT code projects the states on free atoms' orbitals, made orthogonal by Löwdin's method, and our own script averages over energy, so counts and shares are approximate.", "A shell's centre is the mean energy of the middle 80% of its filled states, over all its element's atoms, and its marks are the means around their 10% and 90% points. Its count includes its share of the bonds, so a formally empty shell has one too.", "Energies are from the Fermi level, and states are counted down to −12 eV, or −17 for Y 4d and Si 3p. A shell may have gaps between its marks, so its centre is a mean and needn't be a level. Weight in a distant band can pull a mark far out, and the centre too.", "Densities of states are of both spins, and are converged to about 5%, except beside narrow peaks and in dips. Those at the Fermi level are averaged over about 0.1 eV, so beside a steep edge they take in its tail.", "The rest of the states lies in shells that aren't named, such as most elements' outer s, or in no orbital, as between the atoms. Most metals' empty p shells aren't projected on, so their neighbours' counts and shares take in part of that weight.", "The d shell of Y is wide enough to take in part of the neighbours' states, so its weight in the filled states and at the Fermi level can be too high.", "These states are calculated without spin–orbit coupling, which would split Pt 5d."], "structure": {"cell": {"a": 4.175, "c": 9.857}, "sites": [["Y", "2g", 0, 0.5, 0.2587], ["Pt", "1a", 0, 0, 0], ["Pt", "1b", 0.5, 0.5, 0], ["Pt", "2g", 0, 0.5, 0.6324], ["Cu", "1c", 0.5, 0.5, 0.5], ["Si", "1d", 0, 0, 0.5], ["Si", "2g", 0, 0.5, 0.8678]], "relaxed_in": "r²SCAN", "starting_structure": "a calculated one from the Alexandria database"}, "values": {"filled_shells": {"Y 4d": {"electrons_per_atom": 2.1, "centre_eV": -2.96, "lower_mark_eV": -7.7, "upper_mark_eV": -0.4}, "Pt 5d": {"electrons_per_atom": 9.0, "centre_eV": -4.34, "lower_mark_eV": -6.2, "upper_mark_eV": -2.0}, "Cu 3d": {"electrons_per_atom": 9.7, "centre_eV": -2.99, "lower_mark_eV": -4.8, "upper_mark_eV": -1.7}, "Si 3p": {"electrons_per_atom": 3.0, "centre_eV": -4.23, "lower_mark_eV": -6.8, "upper_mark_eV": -0.7}}, "states_at_the_fermi_level_per_eV_per_atom": 0.42, "mean_states_per_eV_per_atom_in_ranges_from_the_fermi_level": {"−1.5 to 0 eV": 0.46, "−0.3 to 0 eV": 0.44, "0 to 0.3 eV": 0.45, "0 to 1.5 eV": 0.38}, "shares_at_the_fermi_level_percent": {"Pt 5d": 31, "Y 4d": 27, "Si 3p": 23, "Cu 3d": 3, "the rest": 16}, "states_at_the_fermi_level_per_eV_per_atom_of_its_element": {"Y 4d": 0.57, "Pt 5d": 0.32, "Cu 3d": 0.12, "Si 3p": 0.32}}, "ground_state": {"method": "r²SCAN", "program": "our DFT code", "energy_above_hull_meV_per_atom": 8, "magnetic_order": "none"}, "notes_on_the_results": {"notes": ["Within 1.5 eV of the Fermi level the density of states, per eV and atom and averaged over about 0.1 eV, is highest (0.67) at −0.50 eV. Within 1.5 eV of the Fermi level it is lowest (0.27) at +1.20 eV."]}, "run_times": {"this_property": ["Our DFT code, r²SCAN single point with density of states (10 atoms, 324 k-points, 1,792-point k-mesh for the density of states): 27 s on 16 vCPUs (AMD EPYC)."]}}